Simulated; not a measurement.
{"formula": "Bi2Se3", "space_group": "R-3m", "property": "point defect", "of": {"defect": "Cr on Bi's site"}, "method": {"name": "HSE06 supercell at one k-point, with the atoms relaxed from where r²SCAN+rVV10 left them after a search in PBEsol, and corrected for its size, with r²SCAN+rVV10's changes of energy in a larger supercell of 95 atoms", "program": "VASP 6.6.1, with our DFT code for the band gap and the permittivities, and pydefect 0.10.1 for the correction", "known_error": "Twelve levels of V to Ni in five semiconductors, none an oxide or halide, lay 0.2 eV too near the valence band on average and up to 0.75; those tests had no larger supercell and no relaxation in the hybrid."}, "notes": ["Charges from +3 to −1 were calculated, in a supercell of 50 atoms whose images lie 11.0 Å apart. There, at one mean-value k-point, away from Γ, VASP relaxed 29 defect structures with PBEsol, and then, with r²SCAN+rVV10, the best at each charge that the defect held. A relaxation stops, often at its first step in the second functional, once it is predicted to gain under 4 meV more in the first or 8 meV in the second, and that gain is counted. One that runs out of steps may have up to 50 meV left. The size correction (after Kumagai and Oba) uses a static permittivity of 14 to 81 by axis.", "Where Cr has a partly filled d or f shell, its levels are less sure, since its starting structures and spins are r²SCAN's, and a hybrid too can misplace such a shell.", "The remaining notes are on the crystal's structure and ground state.", "Without spin–orbit coupling, the gap in r²SCAN+rVV10 of a compound of Pb, Bi or Po can be far wider than the real one, as it is in PbTe and Bi₂Te₃.", "With spin–orbit coupling a gap in r²SCAN+rVV10 is usually too narrow, so it needn't be nearer the real one than the gap without."], "caution": "Some of these results are doubtful; see the notes after them.", "values": {"host_band_gap_eV": 0.79, "stable_charges": [0], "transition_levels": []}, "structure": {"cell": {"a": 4.144, "c": 29.345}, "sites": [["Bi", "6c", 0, 0, 0.3992], ["Se", "3a", 0, 0, 0], ["Se", "6c", 0, 0, 0.2145]], "relaxed_in": "r²SCAN+rVV10", "starting_structure": "a measured one from the Crystallography Open Database"}, "ground_state": {"method": "r²SCAN+rVV10", "program": "our DFT code", "energy_above_hull_meV_per_atom": 0, "magnetic_order": "none"}, "notes_on_the_results": {"notes": ["VASP then relaxed the perfect cell and three of the defect's structures in HSE06, on the same lattice but without dispersion forces. The perfect cell's atoms moved by up to 0.04 Å, which gained 0.06 eV, and the defect's structures were given the same moves beforehand. The valence-band top is the perfect cell's highest level, moved by r²SCAN's step from its k-point to the true top. The gap of 0.79 eV is HSE06's by our DFT code on r²SCAN's structure, less the 0.03 eV by which relaxing narrowed it at the cell's k-point. Spin–orbit coupling is left out, and may narrow that gap by up to about 1 eV.", "With r²SCAN+rVV10, VASP also relaxed the states that are stable or nearly so in a larger supercell, of 95 atoms whose images lie 14.3 Å apart, and corrected them likewise. That changed their energies by −0.05 eV at 0. HSE06 wasn't run in that cell, and its energies at those charges are given the same changes.", "The defect is neutral at every Fermi level, with no level found in the gap. No positive state was found to be stable in the gap. No negative state was found to be stable in the gap.", "Counting from the valence-band top, the study from r²SCAN+rVV10's energies, in HSE06's gap of 0.82 eV on r²SCAN's structure, has no level in the gap.", "At a charge of 0, with three unpaired electrons and 87% of the atoms' spin on one Cr, it has 6 Se at 2.58 to 2.65 Å, where Bi had 6 Se at 2.84 to 3.07 Å, and lies 0.3 Å off the site.", "The defect's own relaxation in HSE06 gained 0.15 eV at +3, 0.02 eV at 0 and 0.14 eV at −1.", "Places off the site weren't searched at a charge of +3, and so small an ion may lie lower at one. Only the nearest neighbours are listed, so longer bonds may be left out."]}, "run_times": {"this_property": ["Our DFT code, r²SCAN single point, 2 runs (5 atoms): 5 s (100 k-points) and 8 s (338 k-points) on 4 vCPUs (AMD EPYC).", "Our DFT code, r²SCAN single point with band energies, 3 runs (5 atoms): from 4 s (121 k-points, bands at 4 k-points) to 13 s (200 k-points, bands at 104 k-points) on 4 vCPUs (AMD EPYC), summing to 25 s.", "Our DFT code, HSE06 single point with band energies (5 atoms, 121 k-points, bands at 4 k-points): 66 s on 16 vCPUs (AMD EPYC).", "Our DFT code, r²SCAN DFPT Γ-point phonons, permittivity and Born charges with their ground state (5 atoms, 338 k-points, further k-points of its own for the field's response): 59 s on 16 vCPUs (AMD EPYC).", "pydefect, finite-size charge corrections, 31 runs: 2 to 4 s each on 4 vCPUs, summing to 77 s.", "Its runs, timed or not, include those on the perfect crystal, and the semilocal search for the defect's structures."]}}